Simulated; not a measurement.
{"formula": "Rb4NaCe3S8", "space_group": "R-3m", "property": "plasma frequency and Fermi velocity", "method": {"name": "r²SCAN+rVV10", "program": "The DFT code and BoltzTraP2 26.3.1", "known_error": "In our tests on 28 metals, its plasma frequencies missed the measured ones by 13% in the median and were mostly too high, most of all in the magnets Fe and FeSn, at 1.7 and 2.6 times the measured."}, "notes": ["BoltzTraP2 interpolated the bands from 146 irreducible k-points. The sums over the Fermi surface are at 300 K, without spin–orbit coupling. The plasma frequency is Drude's, unscreened. All electrons are taken to have one mean free path λ, which isn't calculated. Correlations that make electrons heavier are left out.", "These are the figures of the magnetic order that is given, and can change much with that order.", "Where Ce's 4f states lie at the Fermi level, their correlation can make the real velocity and plasma frequency far lower.", "The remaining notes are on the crystal's structure and ground state.", "r²SCAN leaves the 4f electron of trivalent Ce at the Fermi level, which can make an insulator a metal. A partly filled 4f shell has several states in r²SCAN, and a calculation can end in one that is up to 0.1 eV per atom above the lowest.", "r²SCAN+rVV10 can give a metal moments that are too large, or that the real one lacks, and can choose the wrong order."], "caution": "Some of these results are doubtful; see the notes after them.", "values": {"plasma_frequency_eV": 0.11, "rms_fermi_velocity_1e5_m_per_s": 0.1, "resistivity_times_mean_free_path_1e-16_ohm_m2": 446, "lowest_plasma_frequency_eV": 0.02, "highest_plasma_frequency_eV": 0.14, "resistivity_times_mean_free_path_along_best_axis_1e-16_ohm_m2": 305, "resistivity_times_mean_free_path_along_worst_axis_1e-16_ohm_m2": null, "spin_polarisation_of_current_percent": 100}, "structure": {"cell": {"a": 8.333, "c": 22.636}, "sites": [["Rb", "3a", 0, 0, 0], ["Rb", "9e", 0.5, 0, 0], ["Na", "3b", 0, 0, 0.5], ["Ce", "9d", 0.5, 0, 0.5], ["S", "6c", 0, 0, 0.2327], ["S", "18h", 0.1579, 0.8421, 0.1023]], "relaxed_in": "r²SCAN+rVV10", "starting_structure": "a calculated one from the Alexandria database"}, "ground_state": {"method": "r²SCAN+rVV10", "program": "dft", "energy_above_hull_meV_per_atom": 14, "magnetic_order": "ferromagnetic", "kind_of_order_is_decided_in_this_method": false}, "notes_on_the_results": {"notes": ["The plasma frequency is 0.14 eV in the ab plane and 0.02 along c, with a root mean square of 0.11.", "The resistivity times λ is 305 × 10⁻¹⁶ Ω m² in the ab plane and 5900 along c, with a harmonic mean of 446. A product of over 999 isn't given as a value, since it is only rough, and the k-mesh's noise can make it far too low.", "The mean plasma frequency is 0.11 eV for the majority spin and 0.00 eV for the minority spin, which add in squares. In these sums the two spins have 1.35 and 0.00 states per eV and atom. With one relaxation time, the current's spin polarisation is 100%, in favour of the majority spin.", "A plasma frequency under 0.2 eV may be mostly the k-mesh's noise.", "The remaining notes are on the crystal's structure and ground state.", "The magnetic order is undecided, since the lowest states are too close to rank with confidence.", "The ground state's Fermi level lies less than 0.1 eV above a gap of about 1.0 eV, with 1 electron between them for every 16 atoms, and less than 0.1 eV below a gap of about 0.4 eV, with 2 holes between them for every 16 atoms."]}, "run_times": {"this_property": ["r²SCAN+rVV10 single point with band energies, 5 runs (16 atoms, 8×8×8 k-mesh, spin-polarised): from 4.5 min (bands at 28 k-points) to 9.1 min (bands at 320 k-points) on 16 vCPUs (Intel Xeon), summing to 30 min.", "BoltzTraP2, band interpolation and Boltzmann transport, 3 runs (16 atoms, 6 bands): from 3 s (28 irreducible k-points) to 4 s (146 irreducible k-points) on 4 vCPUs (AMD EPYC), summing to 10 s.", "Together these used 7.9 vCPU-hours."]}}